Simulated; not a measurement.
{"formula": "K2CuZnF6", "space_group": "P4/mbm", "property": "magnetic ground state among collinear orders", "method": {"name": "r²SCAN+U (U = 3 eV on Cu)", "program": "dft", "known_error": "It can choose the wrong order, or give one to a crystal that really has none, and on three antiferromagnets of divalent Cu in our tests, r²SCAN with a U made the strongest coupling 1.3 to 1.9 times the measured one. Its competing phases and elements may have used any of our builds. Put on one zero, their energies agreed within 0.13 meV per atom in nine of ten, but about one magnetic run in fifty ended in another state."}, "notes": ["The moments are spins alone, and a site's is that within a sphere whose radius is about 0.4 of its atom's shortest bond.", "A label such as F3 counts that element's sites, in the structure's order.", "In our tests on five chlorides and bromides, the gap in r²SCAN with a U was up to 1.5 eV too narrow. We have tested no fluoride, whose gap may be several eV too narrow.", "With a U, an order of the d orbitals can distort a crystal far more than it really does."], "caution": "Some of these results are doubtful; see the notes after them.", "values": {"magnetic_order": "ferromagnetic", "kind_of_order_is_decided_in_this_method": false, "net_moment_μB_per_formula_unit": 1.0, "magnetisation_T": 0.088, "site_moments_μB": {"Cu": 0.8, "F3": 0.05, "F1": 0.04}, "list_of_orders_from_another_structure_or_filling": [{"order": "spins opposed in all of the Cu–Cu pairs at 4.09 Å and none at 7.87 Å", "energy_meV_per_magnetic_atom": -4.3}, {"order": "spins opposed in all of the Cu–Cu pairs at 4.09 Å and all at 7.87 Å", "energy_meV_per_magnetic_atom": -4.2}, {"order": "spins opposed in half of the Cu–Cu pairs at 4.09 Å and all at 7.87 Å", "energy_meV_per_magnetic_atom": -3.5}, {"order": "spins opposed in half of the Cu–Cu pairs at 4.09 Å and none at 7.87 Å", "energy_meV_per_magnetic_atom": -3.5}, {"order": "parallel spins", "energy_meV_per_magnetic_atom": 0}]}, "structure": {"cell": {"a": 5.759, "c": 7.992}, "sites": [["K", "4e", 0, 0, 0.2529], ["Cu", "2c", 0, 0.5, 0.5], ["Zn", "2d", 0, 0.5, 0], ["F", "4f", 0, 0.5, 0.2518], ["F", "4g", 0.2501, 0.7501, 0], ["F", "4h", 0.2308, 0.7308, 0.5]], "relaxed_in": "r²SCAN+U (U = 3 eV on Cu)", "starting_structure": "a calculated one, made by putting other elements into a structure from the Materials Project or the Crystallography Open Database and relaxing it with the learned potential PET-OMat"}, "ground_state": {"method": "r²SCAN+U", "program": "dft", "energy_above_hull_meV_per_atom": 1}, "notes_on_the_results": {"notes": ["By their coarse meshes of k-points, the list's energies can be several meV off.", "The runs in the list of orders had another structure, spin state or filling of the orbitals than the ground state, so their energies don't measure the coupling of its spins.", "The crystal's relaxation began in space group P4/mmm with 10 atoms in the primitive cell, and didn't keep that symmetry.", "The magnetic order is undecided, since an order that lay near or below parallel spins in rougher runs has no final run on this structure. The values are for the lowest that has one. The pairs that F bridges at over 140° are Cu–F–Cu at 4.07 Å (180°).", "This is the lowest state found from seven collinear starts. The list's distances and energies, per Cu, are from rougher runs with fewer k-points, on the structure to which parallel spins first relaxed. With the two compared states relaxed and with the full k-points, the best other state lies 3.8 meV per Cu higher. The list leaves out further states.", "Parallel spins end 147 meV per Cu lower from a later start than from their first one, which may come from another structure, other moments or another filling of the orbitals.", "Another order, which lay 4.2 meV per Cu below parallel spins in the rougher runs, has no final run on this state's structure. So their lead may be smaller.", "The electrons with a U may settle in several states, and this is the lowest that a search found in this cell. The orbitals with a U have less symmetry than the starting structure, and the atoms were free to follow."]}}